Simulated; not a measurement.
{"formula": "RuIn3", "space_group": "P4_2/mnm", "property": "the gap in a hybrid whose exact exchange follows the crystal's screening at every distance", "method": {"name": "a range-separated dielectric-dependent hybrid, starting from the crystal as relaxed in r²SCAN", "program": "dft", "run_in": "DD-RSH-CAM with spin–orbit coupling", "in_general": "DD-RSH-CAM (Chen et al., 2018, Phys. Rev. Materials 2, 073803) has full exact exchange at short range, and at long range a share 1/ε∞, by r²SCAN. Elements beyond Ni bring spin–orbit coupling, except beside some lanthanides. Zero-point motion is omitted. On 37 semiconductors without O or Cu, at measured cells, its mean error was 0.16 eV, and plain HSE06's 0.22. Many oxides' gaps are 0.5 to 1 eV too wide. The DFT code gives the permittivity, the screening and the levels. Our own scripts fit the range, and find the band edges, taking levels between the k-mesh's points from a like hybrid of shorter range.", "caveats": ["Where a band edge is made of d levels whose shell isn't full, DD-RSH-CAM's gap can be far too wide: by 1 to 3 eV in the monoxides from MnO to NiO (Liu et al., 2020, J. Phys.: Condens. Matter 32, 015502). In our tests it is 0.7 eV too wide in TiO₂, whose shell is empty, and in LiCoO₂, whose cobalt has no moment, it is 6.5 eV where HSE06 gives 4.2."]}, "notes": ["The DFT code calculated the crystal as relaxed in r²SCAN, with no atom moved, and made its orbitals self-consistent in the dielectric-dependent hybrid DD-RSH-CAM. Here its share of exact exchange falls from 100% at short range to 4.6% at long range, and the rest is PBE's. The share is half way down when two electrons are 0.37 Å apart.", "Where a band edge is made of d levels whose shell isn't full, DD-RSH-CAM's gap can be far too wide: by 1 to 3 eV in the monoxides from MnO to NiO (Liu et al., 2020, J. Phys.: Condens. Matter 32, 015502). In our tests it is 0.7 eV too wide in TiO₂, whose shell is empty, and in LiCoO₂, whose cobalt has no moment, it is 6.5 eV where HSE06 gives 4.2."], "structure": {"cell": {"a": 7.023, "c": 7.298}, "sites": [["Ru", "4f", 0.1561, 0.1561, 0], ["In", "4c", 0, 0.5, 0], ["In", "8j", 0.3449, 0.3449, 0.2636]], "relaxed_in": "r²SCAN", "starting_structure": "a calculated one from the Materials Project"}, "values": {"band_gap_by_DD-RSH-CAM_in_eV": 0.37, "excess_of_the_least_direct_gap_over_the_band_gap_by_DD-RSH-CAM_in_eV": 0.54, "electronic_permittivity_by_r²SCAN": 21.7, "inverse_range_of_the_screening_in_Å⁻¹": 1.28}, "notes_on_the_results": {"notes": ["The share at long range is the inverse of the electronic permittivity, which by perturbation theory in r²SCAN is 21.7, the mean of the principal values 21.6, 21.7 and 21.7.", "The inverse range, μ = 1.28 Å⁻¹, is fitted to the screening, as calculated at 1490 wavevectors in the random-phase approximation on r²SCAN's bands.", "Band gap in DD-RSH-CAM, with spin–orbit coupling: 0.37 eV, indirect, from a point near k = (0.44, 0.44, 0.5) to a point near k = (0, 0, 0.4). The least direct gap is 0.91 eV, at a point near k = (0.36, 0, 0.25). Without the coupling the band gap is the same. The change that the coupling makes was found on a coarser k-mesh. Here k is in the reciprocal axes of the conventional cell."]}, "run_times": {"this_calculation": ["r²SCAN DFPT permittivity and Born charges with their ground state (16 atoms, 108 k-points, further k-points of its own for the field's response): 41 s on 16 vCPUs (AMD EPYC).", "RPA@r²SCAN dielectric matrix at one q-point with its ground state (16 atoms, 2 k-points, 1,502 empty bands, 150 eV screening cutoff): 52 s on 16 vCPUs (AMD EPYC).", "DD-RSH-CAM single point, 2 runs (16 atoms): 42 s (3×3×3 k-mesh) and 89 s (54 k-points) on 16 vCPUs (AMD EPYC).", "DD-RSH-CAM's screened stand-in single point with band energies, 2 runs (16 atoms): 3.3 min (3×3×3 k-mesh, bands at 11 k-points) and 3.5 min (54 k-points, bands at 10 k-points) on 16 vCPUs (AMD EPYC).", "r²SCAN+SOC single point with band energies (16 atoms, 36 k-points, with a search for the band edges over many further k-points): 27 s on 16 vCPUs (AMD EPYC).", "DD-RSH-CAM+SOC single point (16 atoms, 3×3×3 k-mesh): 6.9 min on 32 vCPUs (AMD EPYC).", "DD-RSH-CAM's screened stand-in+SOC single point with band energies (16 atoms, 3×3×3 k-mesh, bands at 4 k-points): 8.4 min on 16 vCPUs (AMD EPYC).", "Together these used 8.8 vCPU-hours."]}}